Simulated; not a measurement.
{"formula": "CsMnTiBr6", "space_group": "C2", "property": "band gap", "method": {"name": "HSE06, without phonons or spin–orbit coupling", "program": "dft", "known_error": "In our tests on 44 magnetic insulators of 3d metals, HSE06 missed the measured gap, mostly an edge of absorption, by 0.7 eV on average, and was usually too wide."}, "notes": ["Excitations within a partly filled d shell can absorb light far below this gap.", "Coordinates of k are in the reciprocal axes of the conventional cell.", "The remaining notes are on the crystal's structure and ground state.", "The crystal's structure is within 0.1 Å of space group P312.", "r²SCAN+U+rVV10 can choose the wrong magnetic order, or give one to a crystal that really has none.", "With a U, an order of the d orbitals can distort a crystal far more than it really does."], "caution": "The crystal's structure or ground state is in some doubt; see the notes after the results.", "values": {"band_gap_eV": 2.61, "gap_type": "direct", "valence_top_at": "zone-boundary point k = (0.5, 0.5, −0.5)", "conduction_bottom_at": "zone-boundary point k = (0.5, 0.5, −0.5)", "least_direct_gap_eV": 2.61, "sizes_of_the_largest_moments_within_atomic_spheres_μB": {"Mn": 4.55, "Ti": 0.88}}, "structure": {"cell": {"a": 6.828, "b": 11.779, "c": 8.095, "beta": 90.37}, "sites": [["Cs", "2a", 0, 0, 0], ["Mn", "2b", 0, 0.6698, 0.5], ["Ti", "2b", 0, 0.3328, 0.5], ["Br", "4c", 0.1355, 0.4959, 0.6841], ["Br", "4c", 0.1761, 0.185, 0.6851], ["Br", "4c", 0.1923, 0.8178, 0.6899]], "relaxed_in": "r²SCAN+U+rVV10 (U = 1.7 eV on Mn and 1.4 eV on Ti)", "starting_structure": "a calculated one from the Alexandria database"}, "ground_state": {"method": "r²SCAN+U+rVV10", "program": "dft", "energy_above_hull_meV_per_atom": 53, "band_gap_eV": 1.67, "magnetic_order": "ferromagnetic", "kind_of_order_is_decided_in_this_method": false}, "notes_on_the_results": {"notes": ["Both edges belong to the majority spin.", "The remaining notes are on the crystal's structure and ground state.", "The crystal's relaxation began in space group P312 with 9 atoms in the primitive cell, and didn't keep that symmetry.", "The magnetic order is undecided, since the lowest states are too close to rank with confidence."]}, "run_times": {"this_property": ["HSE06 single point with band energies (9 atoms, 3×3×3 k-mesh, bands at 5 k-points, spin-polarised): 62 s on 16 vCPUs (Intel Xeon)."]}}